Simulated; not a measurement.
{"formula": "Sr5O(AsO4)3", "space_group": "P6_3/m", "property": "Bader charges", "method": {"name": "r²SCAN, with Bader's analysis of the density", "program": "our DFT code", "known_error": "In our tests on over 100 crystals, our DFT code's and VASP's mean charges of an element differed by 0.01 e in the median, and by about 0.3 e at most, in perchlorates, where our DFT code's match a calculation with all the electrons."}, "notes": ["Sites are numbered by element in the order of the structure's list, and are given only where an element's atoms differ by 0.05 e or more.", "A Bader charge is not an oxidation state: in a salt it's usually smaller, and in an alloy it also counts how the atoms share the space.", "Our own script averages the atoms' charges, and gives any maximum of the density on a bond between two like atoms of a non-metal or metalloid to those atoms.", "The remaining notes are on the crystal's structure and ground state.", "Where the moments lie on non-metals, the gap in r²SCAN can be far narrower than a hybrid functional's.", "r²SCAN can choose the wrong magnetic order, or give one to a crystal that really has none."], "structure": {"cell": {"a": 10.063, "c": 7.419}, "sites": [["Sr", "4f", "1/3", "2/3", 0.001], ["Sr", "6h", 0.0101, 0.2562, 0.25], ["As", "6h", 0.4, 0.3672, 0.25], ["O", "2a", 0, 0, 0.25], ["O", "6h", 0.1595, 0.6746, 0.25], ["O", "6h", 0.5327, 0.1272, 0.25], ["O", "12i", 0.0934, 0.3454, 0.5668]], "relaxed_in": "r²SCAN", "starting_structure": "a calculated one from the Alexandria database"}, "values": {"mean_charges_e": {"Sr": 1.68, "As": 2.78, "O": -1.29}, "charges_of_unlike_sites_e": {"O1": -0.83, "O2": -1.32, "O3": -1.33, "O4": -1.32}, "mean_basin_volumes_Å3": {"Sr": 17.1, "As": 7.8, "O": 16.7}}, "ground_state": {"method": "r²SCAN", "program": "our DFT code", "energy_above_hull_meV_per_atom": 21, "magnetic_order": "antiferromagnetic"}, "run_times": {"this_property": ["Our DFT code, r²SCAN single point with Bader charges (42 atoms, 80 k-points, spin-polarised): 1.7 min on 16 vCPUs (Intel Xeon)."]}}